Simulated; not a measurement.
{"formula": "Tl3Y(BO3)2", "space_group": "P-3m1", "property": "band gap", "method": {"name": "HSE06, without phonons or spin–orbit coupling, but for the values that name the coupling", "program": "dft", "known_error": "In our tests on 56 compounds of Tl, Pb or Bi, HSE06 without spin–orbit coupling missed the measured gap by 0.5 eV on average, and was usually too wide."}, "notes": ["HSE06's band edges were sought on its k-mesh, at points where the ground state's bands lie at or near their edges, and where its own levels pointed to a narrower gap. So a place that symmetry doesn't fix is usually taken from those bands, and is only rough.", "The change that spin–orbit coupling makes to the gap is from HSE06 made self-consistent with it.", "In our tests on 16 gaps under 4 eV, HSE06 with the coupling was 0.2 eV narrower than measured on average, and it can be 1 eV narrower in an ionic crystal.", "Coordinates of k are in the reciprocal axes of the conventional cell."], "values": {"band_gap_eV": 3.45, "gap_type": "indirect", "valence_top_at": "L", "conduction_bottom_at": "near k = (0.32, 0.03, 0.42)", "least_direct_gap_eV": 3.54, "least_direct_gap_at": "L", "band_gap_with_spin_orbit_eV": 3.27, "least_direct_gap_with_spin_orbit_eV": 3.37}, "structure": {"cell": {"a": 5.467, "c": 7.365}, "sites": [["Tl", "1a", 0, 0, 0], ["Tl", "2d", "1/3", "2/3", 0.2086], ["Y", "1b", 0, 0, 0.5], ["B", "2d", "1/3", "2/3", 0.686], ["O", "6i", 0.1878, 0.8122, 0.6868]], "relaxed_in": "r²SCAN", "starting_structure": "a calculated one from the Alexandria database"}, "ground_state": {"method": "r²SCAN", "program": "dft", "energy_above_hull_meV_per_atom": 43, "band_gap_eV": 2.57, "band_gap_with_spin_orbit_eV": 2.41, "magnetic_order": "none"}, "notes_on_the_results": {"notes": ["At their nearest, the two edges' k-points lie 0.23 Å⁻¹ apart."]}, "run_times": {"this_property": ["HSE06 single point with band energies, 2 runs (12 atoms): 9 s (18 k-points, bands at 3 k-points) and 22 s (75 k-points, bands at 9 k-points) on 16 vCPUs (Intel Xeon).", "HSE06+SOC single point with band energies (12 atoms, 18 k-points, bands at 3 k-points): 1.9 min on 16 vCPUs (Intel Xeon).", "Together these used 38 vCPU-minutes."]}}